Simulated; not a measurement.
{"formula": "C2H6ClCuN7", "space_group": "P2_1/c", "property": "vacancy", "of": {"defect": "C vacancy", "site": ["C", "4e", 0.4261, 0.1799, 0.4994], "charge": 0}, "method": {"name": "r²SCAN+rVV10 supercell, relaxed in a fixed cell", "program": "dft", "known_error": "In 25 pure metals the vacancy's energy was 0.3 eV from the measured one on average and up to 1.1 eV off, and five vacancies other than O's in compounds with a gap were 0.2 to 1.1 eV too low; no alloy or metallic compound was checked, and of magnetic compounds only two oxides, whose O vacancies were 0.3 and 0.9 eV too high."}, "notes": ["It is in an antiferromagnetic supercell of 136 atoms that repeats every 10.8 Å.", "Only the neutral defect was calculated, though in a crystal with a gap a charged one may cost less.", "An element's sites are numbered in the order in which the structure lists them.", "The remaining notes are on the crystal's structure and ground state.", "r²SCAN makes azides too stable beside N₂. So an azide can seem stable though the real one would release energy by giving off N₂.", "Without a U, the gap in r²SCAN+rVV10 of a compound with moments on an open d shell can be several times too narrow.", "r²SCAN+rVV10 can choose the wrong magnetic order, or give one to a crystal that really has none."], "values": {"formation_energy_with_its_atom_put_in_its_element_eV": -0.27, "the_same_with_no_atom_moved_eV": 8.95, "element_as": "graphite (space group P6_3/mmc)", "change_of_net_moment_muB": 0.0}, "structure": {"cell": {"a": 5.421, "b": 11.106, "c": 12.211, "beta": 107.19}, "sites": [["Cu", "4e", 0.2469, 0.0697, 0.0067], ["C", "4e", 0.2141, 0.1317, 0.5433], ["C", "4e", 0.4261, 0.1799, 0.4994], ["N", "4e", 0.1244, 0.5613, 0.5928], ["N", "4e", 0.1712, 0.5422, 0.6946], ["N", "4e", 0.2205, 0.5253, 0.7911], ["N", "4e", 0.2504, 0.6671, 0.2114], ["N", "4e", 0.3423, 0.2127, 0.9272], ["N", "4e", 0.3265, 0.6139, 0.2962], ["N", "4e", 0.3987, 0.5583, 0.3837], ["H", "4e", 0.0379, 0.1145, 0.4741], ["H", "4e", 0.1914, 0.235, 0.8577], ["H", "4e", 0.2763, 0.0513, 0.5951], ["H", "4e", 0.4035, 0.7026, 0.9304], ["H", "4e", 0.4899, 0.1855, 0.897], ["H", "4e", 0.4791, 0.1082, 0.4491], ["Cl", "4e", 0.1254, 0.2394, 0.6367]], "relaxed_in": "r²SCAN+rVV10", "starting_structure": "a measured one from the Crystallography Open Database"}, "ground_state": {"method": "r²SCAN+rVV10", "program": "dft", "energy_above_hull_meV_per_atom": 399, "magnetic_order": "antiferromagnetic"}, "notes_on_the_results": {"notes": ["Of the sites that DFT relaxed, the cheapest is C2. Since its energy is below zero, the perfect crystal would give up some C to the element.", "Relaxing moves the nearest atoms: 2 H by 0.11 to 0.24 Å outwards. That counts only the distance from the site, and the whole move is up to 1.97 Å. The distances that shorten by 0.4 Å or more, to under 3.6 Å, are 1 H–N from 2.10 to 1.02 Å, 1 C–H from 2.11 to 1.09 Å, 1 Cu–H from 3.12 to 2.58 Å, 1 Cl–H from 3.69 to 2.37 Å, 1 Cl–H from 3.26 to 2.62 Å, 1 H–H from 2.37 to 1.62 Å and 24 more, which may include new bonds. Further out, 2 H move by 0.8 to 0.9 Å.", "The crystal's gap in r²SCAN+rVV10 is 1.12 eV, and the vacancy leaves no level deep in it, and no free electrons or holes. Its filled levels lie in the valence band or near it, so any electrons that it frees lie that low, which doesn't rule out a deep donor.", "A learned potential (PET-OMat) gave DFT its first guesses. It also pushed the atoms around this vacancy to look for other minima, and the lowest that it reached in that way led DFT to the form that counts. Such a search can miss a still lower one. Also relaxed: C1 from a pushed guess, 0.19 eV higher (its largest move is H's 1.53 Å and its shortest new contact is C–H at 1.09 Å); C2 from the undistorted crystal, 4.56 eV higher (its largest move is H's 1.66 Å and its shortest new contact is H–H at 0.75 Å).", "The remaining notes are on the crystal's structure and ground state.", "Its volume ends 8% smaller than in the measured structure from which it began. The calculation leaves out thermal and zero-point expansion."]}, "run_times": {"this_property": ["The learned potential PET-OMat, relaxations of a supercell with a vacancy (135 atoms, 2 defect positions): 19 min on 16 vCPUs (AMD EPYC).", "r²SCAN+rVV10 relaxation in a fixed cell, 5 runs (6 k-points, spin-polarised): from 1.7 min (136 atoms, 11 steps) to 4.9 min (135 atoms, 25 steps) on 16 vCPUs (AMD EPYC), summing to 15 min.", "r²SCAN+rVV10 single point, 5 runs (spin-polarised): from 24 s (136 atoms, 6 k-points) to 87 s (135 atoms, 12 k-points) on 16 vCPUs (AMD EPYC), summing to 4.5 min.", "Together these used 10 vCPU-hours.", "Its runs, timed or not, include those on the perfect crystal, but not any shared ones behind its element's energy."]}}